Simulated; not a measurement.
{"formula": "Ba", "space_group": "Im-3m", "property": "relaxed structure and ground state", "method": {"name": "MS2", "program": "VASP 6.6.1", "in_general": "The crystal is relaxed with density functional theory in VASP, a plane-wave PAW code, using MS2, a meta-GGA functional, with spin. DFT starts from a learned potential's guess (PET-MAD or PET-OMat) where that lies near the starting structure, and from the starting structure too where the guess goes far. A few collinear magnetic orders are tried wherever a moment survives, and the relaxation keeps the starting symmetry unless such an order lowers it. All this is at 0 K, for perfectly ordered crystals, without zero-point energy, spin–orbit coupling, a Hubbard U or long-range dispersion forces. VASP gives the energies, forces and stresses, and our own optimiser moves the atoms and the cell, with the stress corrected for the finite cutoff. In our tests, runs on one structure settled in states up to 0.17 eV per atom apart, and volumes were up to 8% too small."}, "structure": {"cell": {"a": 5.03}, "sites": [["Ba", "2a", 0, 0, 0]], "relaxed_in": "MS2", "starting_structure": "a measured one from the Crystallography Open Database", "before_relaxation": {"space_group": "Im-3m", "cell": {"a": 5.025}, "sites": [["Ba", "2a", 0, 0, 0]]}}, "values": {"volume_Å3_per_atom": 63.65, "density_g_per_cm3": 3.58, "formation_energy_eV_per_atom": 0.0, "band_gap_eV": 0.0, "magnetic_order": "none"}, "measured": ["Measured at 300 K: a = 5.025 Å (Wyckoff, Crystal Structures, volume 1, 1963; COD 9008529). The relaxed volume is 0.3% larger."], "notes_on_the_results": {"notes": ["Relaxed Ba: space group Im-3m, 1 atom in the primitive cell, 63.65 Å³ per atom, 3.58 g/cm³", "Neighbours: Ba has 14 Ba (8 at 4.36 and 6 at 5.03 Å).", "Formation energy: 0.000 eV per atom, from bcc Ba (space group Im-3m).", "Magnetism: no moments survive from a start with parallel spins.", "Band gap (MS2): none, so it is a metal. The density of states at the Fermi level, averaged over about 0.1 eV, is 1.23 per eV per atom."]}, "run_times": {"this_calculation": ["VASP, MS2 single point (1 atom, 5×5×5 k-mesh, spin-polarised, light settings): 15 s on 4 vCPUs (AMD EPYC).", "The learned potential PET-OMat, finite-difference Hessian to precondition DFT's relaxation, 2 runs (1 atom): 9 to 11 s each on 4 vCPUs (AMD EPYC).", "VASP, MS2 relaxation, 2 runs (1 atom, 3 steps): 38 s (9×9×9 k-mesh) and 54 s (12×12×12 k-mesh) on 4 vCPUs (AMD EPYC).", "VASP, MS2 single point with band energies (1 atom, 9×9×9 k-mesh, bands at 72 k-points): 33 s on 4 vCPUs (AMD EPYC).", "Together these used 11 vCPU-minutes."]}}